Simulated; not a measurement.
{"formula": "Y3AlSi2", "space_group": "Pnma", "property": "electric field gradients and quadrupole couplings", "method": {"name": "r²SCAN", "program": "dft", "known_error": "In our tests on 74 crystals, none a known magnet or with a U, 83 quadrupole couplings lay typically 10% from the measured ones, but small ones can be far off, and in four salts with nearly degenerate d orbitals Fe's Mössbauer splittings were mostly 1.6 to 3 times too large."}, "notes": ["The gradients are for atoms at rest. Vzz is the tensor's principal value of largest size. A coupling is the size of eQVzz/h, for the isotope's tabulated quadrupole moment Q (Stone, IAEA, INDC(NDS)-0833, 2021). A site's number counts its element's sites in the structure's order.", "The gradients are those of the magnetic state, whose order, uneven filling of the orbitals or slight distortion can give a site a gradient or an asymmetry that the structure's symmetry forbids. Where it makes a site's atoms differ, the largest is given. An NQR line leaves out the hyperfine field of that order, which would split it."], "caution": "Some of these results are doubtful; see the notes after them.", "structure": {"cell": {"a": 11.509, "b": 4.141, "c": 11.607}, "sites": [["Y", "4c", 0.0574, 0.25, 0.1181], ["Y", "4c", 0.1971, 0.25, 0.8006], ["Y", "4c", 0.376, 0.25, 0.062], ["Al", "4c", 0.1348, 0.25, 0.3675], ["Si", "4c", 0.3107, 0.25, 0.4937], ["Si", "4c", 0.4744, 0.25, 0.8167]], "relaxed_in": "r²SCAN", "starting_structure": "a calculated one from the Alexandria database"}, "values": {"sites": {"Y1": {"Vzz_1e21_V_per_m2": -0.93, "asymmetry": 0.07}, "Y2": {"Vzz_1e21_V_per_m2": 4.43, "asymmetry": 0.09}, "Y3": {"Vzz_1e21_V_per_m2": 3.09, "asymmetry": 0.91}, "Al": {"Vzz_1e21_V_per_m2": -0.92, "asymmetry": 0.52, "Vzz_axis": "at 87° to its shortest bond (to Si)", "isotope": "27Al", "quadrupole_coupling_size_MHz": 3.27, "highest_NQR_line_MHz": 0.936}, "Si1": {"Vzz_1e21_V_per_m2": -1.93, "asymmetry": 0.39}, "Si2": {"Vzz_1e21_V_per_m2": 1.29, "asymmetry": 0.03}}}, "ground_state": {"method": "r²SCAN", "program": "dft", "energy_above_hull_meV_per_atom": 64, "magnetic_order": "ferromagnetic", "kind_of_order_is_decided_in_this_method": false}, "notes_on_the_results": {"notes": ["By Löwdin's projections, Al's p orbital along the axis of Vzz holds 0.95 electrons, and the two across it 0.72 each on average. These counts move charge from anions to cations, so they compare only between sites with like neighbours, and to about 0.03 electron. In our tests such counts followed large changes of a gradient, but not always those of about 10%.", "At Y1, Y2, Y3, Si1 and Si2, a coarser mesh of k-points may change the gradient by up to a quarter, or by 0.04 × 10²¹ V/m² where it is small.", "Where the asymmetry is near 1, Vzz's sign and axis say little.", "The remaining notes are on the crystal's structure and ground state.", "The magnetic order is undecided, since a rougher run with opposed spins, which are slight within the atomic spheres, ended near or below parallel spins and wasn't followed up. DFT often gives a metal weak moments that the real one lacks, so this one's may not be real."]}, "run_times": {"this_property": ["r²SCAN single point with electric field gradients, 2 runs (24 atoms, spin-polarised): 72 s (352 k-points) and 72 s (162 k-points) on 16 vCPUs.", "r²SCAN single point (24 atoms, 162 k-points, spin-polarised): 1.9 min on 16 vCPUs (Intel Xeon).", "Together these used 69 vCPU-minutes."]}}